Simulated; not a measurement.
{"formula": "Zn3Cr4(PO4)6", "space_group": "P-1", "property": "band gap", "method": {"name": "HSE06, without phonons or spin–orbit coupling", "program": "dft", "known_error": "In our tests on 44 magnetic insulators of 3d metals, HSE06 missed the measured gap, mostly an edge of absorption, by 0.7 eV on average, and was usually too wide."}, "notes": ["Whether the gap is direct is judged in the zone of the magnetic cell, which is twice as large as the crystal's primitive cell and folds its bands.", "Excitations within a partly filled d shell can absorb light far below this gap.", "The remaining notes are on the crystal's structure and ground state.", "r²SCAN+U can choose the wrong magnetic order, or give one to a crystal that really has none."], "structure": {"cell": {"a": 6.293, "b": 7.837, "c": 9.277, "alpha": 105.43, "beta": 108.04, "gamma": 101.44}, "sites": [["Zn", "1a", 0, 0, 0], ["Zn", "2i", 0.2907, 0.8138, 0.2951], ["Cr", "2i", 0.0489, 0.7149, 0.5228], ["Cr", "2i", 0.3819, 0.4582, 0.1089], ["P", "2i", 0.0939, 0.5977, 0.8342], ["P", "2i", 0.2247, 0.1468, 0.7654], ["P", "2i", 0.3942, 0.2347, 0.3679], ["O", "2i", 0.0132, 0.187, 0.6554], ["O", "2i", 0.0718, 0.549, 0.6552], ["O", "2i", 0.1204, 0.5333, 0.1589], ["O", "2i", 0.1177, 0.7952, 0.9165], ["O", "2i", 0.2092, 0.9457, 0.702], ["O", "2i", 0.2234, 0.2003, 0.9393], ["O", "2i", 0.2472, 0.2865, 0.4642], ["O", "2i", 0.2745, 0.0356, 0.2397], ["O", "2i", 0.3151, 0.5445, 0.9194], ["O", "2i", 0.3677, 0.7564, 0.5051], ["O", "2i", 0.4473, 0.368, 0.2826], ["O", "2i", 0.4552, 0.2678, 0.7683]], "relaxed_in": "r²SCAN+U (U = 1 eV on Cr)", "starting_structure": "a calculated one from the Open Quantum Materials Database"}, "values": {"band_gap_eV": 4.41, "gap_type": "direct", "least_direct_gap_eV": 4.41, "sizes_of_the_largest_moments_within_atomic_spheres_μB": {"Cr": 2.4}}, "ground_state": {"method": "r²SCAN+U", "program": "dft", "energy_above_hull_meV_per_atom": 0, "band_gap_eV": 2.85, "magnetic_order": "antiferromagnetic"}, "run_times": {"this_property": ["HSE06 single point with band energies (74 atoms, 6 k-points, bands at 6 k-points, spin-polarised): 72 s on 32 vCPUs (AMD EPYC)."]}}